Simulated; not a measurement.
{"formula": "Cr4P3", "space_group": "Cmcm", "property": "electric field gradients and quadrupole couplings", "method": {"name": "r²SCAN", "program": "dft", "known_error": "In our tests on 74 crystals, none a known magnet or with a U, 83 quadrupole couplings lay typically 10% from the measured ones, but small ones can be far off, and in four salts with nearly degenerate d orbitals Fe's Mössbauer splittings were mostly 1.6 to 3 times too large."}, "notes": ["The gradients are for atoms at rest. Vzz is the tensor's principal value of largest size. A coupling is the size of eQVzz/h, for the isotope's tabulated quadrupole moment Q (Stone, IAEA, INDC(NDS)-0833, 2021). A site's number counts its element's sites in the structure's order.", "The gradients are those of the magnetic state, whose order, uneven filling of the orbitals or slight distortion can give a site a gradient or an asymmetry that the structure's symmetry forbids. Where it makes a site's atoms differ, the largest is given. An NQR line leaves out the hyperfine field of that order, which would split it.", "The remaining notes are on the crystal's structure and ground state.", "r²SCAN puts the magnetic metals Cr, Fe and Co too low in energy beside many of their compounds, so one that has been made can seem unstable, most of all where that element is among its competing phases.", "r²SCAN can give a metal moments that are too large, or that the real one lacks, and can choose the wrong order.", "r²SCAN's large moments on Cr made several metals' volumes over 5% too large in our tests."], "caution": "Some of these results are doubtful; see the notes after them.", "structure": {"cell": {"a": 3.436, "b": 12.792, "c": 17.348}, "sites": [["Cr", "4a", 0, 0, 0], ["Cr", "4c", 0, 0.0552, 0.25], ["Cr", "8f", 0, 0.2622, 0.1632], ["Cr", "8f", 0, 0.3378, 0.5297], ["Cr", "8f", 0, 0.4629, 0.1179], ["P", "4c", 0, 0.4201, 0.25], ["P", "4c", 0, 0.698, 0.25], ["P", "8f", 0, 0.0919, 0.1143], ["P", "8f", 0, 0.1583, 0.5735]], "relaxed_in": "r²SCAN", "starting_structure": "a guess, made by putting other elements into another crystal's structure, and relaxing or resizing it with learned potentials"}, "values": {"sites": {"Cr1": {"Vzz_1e21_V_per_m2": -2.52, "asymmetry": 0.03, "Vzz_axis": "at 16° to its shortest bond (to P)", "isotope": "53Cr", "quadrupole_coupling_size_MHz": 9.15, "highest_NQR_line_MHz": 4.57}, "Cr2": {"Vzz_1e21_V_per_m2": -0.92, "asymmetry": 0.26, "Vzz_axis": "along c (towards a neighbouring P)", "isotope": "53Cr", "quadrupole_coupling_size_MHz": 3.33, "highest_NQR_line_MHz": 1.68}, "Cr3": {"Vzz_1e21_V_per_m2": -2.12, "asymmetry": 0.81, "Vzz_axis": "along b", "isotope": "53Cr", "quadrupole_coupling_size_MHz": 7.7, "highest_NQR_line_MHz": 4.25}, "Cr4": {"Vzz_1e21_V_per_m2": -3.15, "asymmetry": 0.64, "Vzz_axis": "towards a neighbouring P", "isotope": "53Cr", "quadrupole_coupling_size_MHz": 11.4, "highest_NQR_line_MHz": 6.08}, "Cr5": {"Vzz_1e21_V_per_m2": -4.04, "asymmetry": 0.33, "Vzz_axis": "at 15° to its shortest bond (to P)", "isotope": "53Cr", "quadrupole_coupling_size_MHz": 14.6, "highest_NQR_line_MHz": 7.45}, "P1": {"Vzz_1e21_V_per_m2": -2.93, "asymmetry": 0.06}, "P2": {"Vzz_1e21_V_per_m2": 1.15, "asymmetry": 0.36}, "P3": {"Vzz_1e21_V_per_m2": -1.65, "asymmetry": 0.4}, "P4": {"Vzz_1e21_V_per_m2": -0.86, "asymmetry": 0.07}}}, "ground_state": {"method": "r²SCAN", "program": "dft", "energy_above_hull_meV_per_atom": 1, "magnetic_order": "antiferromagnetic"}, "notes_on_the_results": {"notes": ["By Löwdin's projections, Cr1's d orbitals hold 5.32 electrons, and dxy + dx²−y² − (dxz + dyz)/2 − dz² is −0.04, with z along the axis of Vzz; Cr4's d orbitals hold 5.10 electrons, and dxy + dx²−y² − (dxz + dyz)/2 − dz² is −0.11, with z along the axis of Vzz; Cr5's d orbitals hold 5.13 electrons, and dxy + dx²−y² − (dxz + dyz)/2 − dz² is −0.16, with z along the axis of Vzz. These counts move charge from anions to cations, so they compare only between sites with like neighbours, and to about 0.03 electron. A positive imbalance makes Vzz more positive, but uneven p orbitals, which aren't counted, often outweigh it.", "At P1, P2, P3 and P4, a coarser mesh of k-points may change the gradient by up to a quarter, or by 0.04 × 10²¹ V/m² where it is small.", "Where the asymmetry is near 1, Vzz's sign and axis say little."]}, "run_times": {"this_property": ["r²SCAN single point with electric field gradients, 2 runs (56 atoms, spin-polarised): 6.7 min (72 k-points) and 21 min (132 k-points) on 16 vCPUs (Intel Xeon).", "r²SCAN single point (56 atoms, 120 k-points, spin-polarised): 11 min on 16 vCPUs (Intel Xeon).", "Together these used 10 vCPU-hours."]}}